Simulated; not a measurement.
{"formula": "GaAl3As4", "space_group": "P-43m", "property": "point defect", "of": {"defect": "Si on Al's site"}, "method": {"name": "DD-RSH-CAM supercell at one k-point, with the atoms held where r²SCAN left them after a search in PBEsol, and corrected for its size", "program": "VASP 6.6.1, with our DFT code for the band gap and the permittivities, and pydefect 0.10.1 for the correction", "known_error": "Seventeen donors' levels were 0.19 eV from measured ones on average, but the six deeper than 0.1 eV were 0.4 off and the worst 1.7."}, "notes": ["Charges from +1 to −1 were calculated, in a supercell of 48 atoms whose images lie 9.8 Å apart. There, at one mean-value k-point, away from Γ, VASP relaxed nine defect structures with PBEsol, and then, with r²SCAN, the best at each charge that the defect held. A relaxation stops, often at its first step in the second functional, once it is predicted to gain under 4 meV more in the first or 8 meV in the second, and that gain is counted. One that runs out of steps may have up to 50 meV left. The size correction (after Kumagai and Oba) uses a static permittivity of 11.0.", "A DX centre isn't ruled out, since the search has missed that deep state of charge −1 in other such donors. Only the nearest neighbours are listed, so longer bonds may be left out.", "A shallow level's depth isn't the hybrid's own, since the model takes its mass and permittivity from the study in r²SCAN.", "The remaining notes are on the crystal's structure and ground state.", "The gap in r²SCAN is typically 20 to 30% too narrow, by our tests."], "values": {"host_band_gap_eV": 2.11, "stable_charges": [1, 0], "transition_levels": [{"charges": "+1/0", "above_valence_band_eV": 2.09, "below_conduction_band_eV": 0.02, "kind": "shallow donor"}]}, "structure": {"cell": {"a": 5.677}, "sites": [["Ga", "1a", 0, 0, 0], ["Al", "3c", 0, 0.5, 0.5], ["As", "4e", 0.2504, 0.2504, 0.2504]], "relaxed_in": "r²SCAN", "starting_structure": "an ordered model of a disordered alloy, made by putting other elements into a structure from the Materials Project or the Crystallography Open Database and relaxing it with the learned potential PET-OMat"}, "ground_state": {"method": "r²SCAN", "program": "our DFT code", "energy_above_hull_meV_per_atom": 3, "magnetic_order": "none"}, "notes_on_the_results": {"notes": ["VASP then ran DD-RSH-CAM on three of the defect's structures and on the perfect cell, with the atoms held. Those are the states that were stable in r²SCAN or might become so, and the hybrid hasn't tested any other charge. The valence-band top is the perfect cell's highest level, moved by r²SCAN's step from its k-point to the true top, and the gap of 2.1 eV is DD-RSH-CAM's by our DFT code. DD-RSH-CAM's share of exact exchange falls from 100% at short range to 11% at long range, which is the inverse of the crystal's electronic permittivity, and is half way between at 0.4 Å.", "As the Fermi level rises through the gap, the defect's charge goes from +1 to 0. (+1/0) is shallow: no deeper state of its electron was found, and a hydrogen-like model with a calculated band mass of 0.17 free-electron masses binds it by roughly 0.019 eV. No negative state was found to be stable in the gap (though the crossing (+1/−1) lies only 0.16 eV inside the conduction band).", "Counting from the valence-band top, the study from r²SCAN's energies, in HSE06's gap of 1.9 eV, has (+1/0) shallow, about 0.019 eV from the conduction-band bottom by a hydrogen-like model.", "At a charge of +1, it has 4 As at 2.40 Å, where Al had 4 As at 2.46 Å.", "In DD-RSH-CAM some of the charge is in a band at a charge of 0, so that state is left out.", "These further numbers aren't settled. A state at a charge of 0 isn't counted, since some of the charge is in a band. If it is counted, then by DD-RSH-CAM's own states, at +1, 0 and −1, (+1/0) lies 0.08 eV inside the conduction band. The energy of so spread an electron depends on the cell. At its one k-point, the perfect crystal's lowest empty level lies 0.58 eV above the conduction-band bottom, and the electron gains up to 0.20 eV by exchange with itself."]}, "run_times": {"this_property": ["Our DFT code, r²SCAN DFPT permittivity and Born charges with their ground state (8 atoms, 5×5×5 k-mesh, 5×5×5 k-mesh for the density and further k-points of its own for the field's response): 31 s on 4 vCPUs (AMD EPYC).", "Our DFT code, RPA@r²SCAN dielectric matrix at one q-point with its ground state (8 atoms, 4 k-points, 763 empty bands, 150 eV screening cutoff): 10 s on 16 vCPUs (AMD EPYC).", "Our DFT code, DD-RSH-CAM single point (8 atoms, 54 k-points): 17 s on 16 vCPUs (AMD EPYC).", "Our DFT code, DD-RSH-CAM's screened stand-in single point with band energies (8 atoms, 54 k-points, bands at 1 k-point): 25 s on 16 vCPUs (AMD EPYC).", "Our DFT code, r²SCAN single point (8 atoms, 54 k-points): 6 s on 4 vCPUs (AMD EPYC).", "Our DFT code, HSE06 single point with band energies (8 atoms, 54 k-points, bands at 1 k-point): 14 s on 16 vCPUs (AMD EPYC).", "Our DFT code, r²SCAN single point with band energies (8 atoms, 5×5×5 k-mesh, bands at 4 k-points): 4 s on 4 vCPUs (AMD EPYC).", "Our DFT code, r²SCAN DFPT Γ-point phonons, permittivity and Born charges with their ground state (8 atoms, 5×5×5 k-mesh, 5×5×5 k-mesh for the density and further k-points of its own for the field's response): 24 s on 16 vCPUs (AMD EPYC).", "pydefect, finite-size charge corrections, 10 runs: 2 to 4 s each on 4 vCPUs (AMD EPYC), summing to 23 s.", "Its runs, timed or not, include those on the perfect crystal, and the semilocal search for the defect's structures."]}}